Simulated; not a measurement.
{"formula": "Ra2CuSi2O7", "space_group": "P-42_1m", "property": "magnetic ordering temperature, exchange couplings and magnons", "method": {"name": "r²SCAN+U (U = 3 eV on Cu) fit to collinear orders' energies, with a classical Monte Carlo", "program": "The DFT code and UppASD 6.0.2", "known_error": "Our tests had too few crystals with such spins to give its error."}, "notes": ["These values belong to the calculated collinear order, which may well not be the real one, and another order would have others.", "The couplings are from the energies of collinear orders, with the relaxed crystal held. 13 runs were made, in cells of up to 48 atoms. The k-meshes have 12 to 27 points.", "The magnons are from linear spin-wave theory without anisotropy.", "Without a U, this fit gave KCuF₃ five times its measured temperature, so with spins on Cu its temperatures may be far too high.", "The Curie–Weiss temperature is much rougher than an ordering temperature, and can have the wrong sign where couplings compete.", "A coupling's neighbours are the number of such pairs that an atom of its first site has, on average.", "With the same couplings, quantum spins S would have mean-field and Curie–Weiss temperatures (S + 1)/S times as large as these classical ones.", "With a U the couplings and magnons may still be too strong. Classical spins order too low, which can hide that in the temperature.", "The values leave out spin–orbit coupling.", "The remaining notes are on the crystal's structure and ground state.", "Nearly all the compounds of Ra from which the hull is built are copies of like elements' compounds, so a missing competing phase is likelier than usual.", "In our tests on ten oxides and oxychlorides of divalent Cu, the gap in r²SCAN with a U missed measured ones by 0.4 eV on average, and was from 1.0 too narrow to 0.4 too wide.", "r²SCAN+U can choose the wrong magnetic order, or give one to a crystal that really has none."], "caution": "Some of these results are doubtful; see the notes after them.", "values": {"neel_temperature_K": 8.8, "mean_field_temperature_K": 17, "curie_weiss_temperature_K": -17, "model_keeps_the_order": true, "magnon_bandwidth_meV": 8.6, "fastest_magnon_speed_km_per_s": 5.5, "slowest_magnon_speed_km_per_s": 0.77, "mean_spins_with_what_they_induce_μB": {"Cu": 1.0}, "chief_couplings": [{"pair": "Cu–Cu", "distance_Å": 5.94, "neighbours": 4, "spins": "opposed", "J_meV": -1.06}, {"pair": "Cu–Cu", "distance_Å": 8.06, "neighbours": 8, "spins": "opposed", "J_meV": -0.01}]}, "structure": {"cell": {"a": 8.407, "c": 5.444}, "sites": [["Ra", "4e", 0.1674, 0.6674, 0.491], ["Cu", "2a", 0, 0, 0], ["Si", "4e", 0.3664, 0.8664, 0.0215], ["O", "2c", 0, 0.5, 0.8792], ["O", "4e", 0.3659, 0.8659, 0.7271], ["O", "8f", 0.0778, 0.199, 0.8528]], "relaxed_in": "r²SCAN+U (U = 3 eV on Cu)", "starting_structure": "a guess, made by putting other elements into another crystal's structure, with its cell estimated from like compounds, by learned potentials and a fit to DFT's volumes"}, "ground_state": {"method": "r²SCAN+U", "program": "dft", "energy_above_hull_meV_per_atom": 18, "magnetic_order": "antiferromagnetic"}, "notes_on_the_results": {"notes": ["They are fitted to E = −Σ J e·e over pairs of unit vectors, so a positive J favours parallel spins. There are 4 couplings, out to 8.4 Å, which take in those of longer bonds. Of the couplings, 2 are too small to tell from none, and taken as none. The fit misses the energies by 0.02 meV per spin, where those energies span 4.3 meV per spin.", "All of one atom's couplings add up to: Cu +4.28 meV. In such a sum each counts as positive where it favours this order. In the model, parallel spins lie 4.3 meV per spin above this order, with the structure held.", "In the model this order is stable against every small turn, so no spiral, canting or other order lies lower.", "In one direction its order has next to no stiffness, since its layers or chains are hardly coupled or since couplings cancel, and a lone layer or chain of such spins never quite orders. So the Monte Carlo's figure is only an estimate: the temperature at which the order spreads across the finite sample that was simulated, or across one of its layers. Whether and where the real crystal orders would depend on its anisotropy and on quantum fluctuations, which are left out.", "The remaining notes are on the crystal's structure and ground state.", "Another structure of this formula, one built by analogy with a form of Ba₂CuSi₂O₇, in space group C2/c, lies 8 meV per atom below the crystal."]}, "run_times": {"this_property": ["r²SCAN+U single point, 3 runs (spin-polarised): from 1.7 min (24 atoms, 24 k-points) to 6.7 min (48 atoms, 12 k-points) on 4 vCPUs (Intel Xeon), summing to 10 min.", "r²SCAN+U single point, 10 runs (48 atoms, spin-polarised): from 53 s to 1.8 min (both of those: 16 k-points) on 16 vCPUs, summing to 13 min.", "UppASD, classical Heisenberg Monte Carlo temperature scan with the model's ground state and spin waves (2 spins and 12 couplings per cell, supercells of some thousands of spins): 20 s on 16 vCPUs (AMD EPYC).", "Together these used 4.2 vCPU-hours."]}}